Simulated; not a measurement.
{"formula": "V12NiGa3", "space_group": "Pmmm", "property": "altermagnetism and spin splitting", "method": {"name": "r²SCAN", "program": "The DFT code and BoltzTraP2 26.3.1", "known_error": "Its classing of a given order agreed with a second analysis for all 137 antiferromagnets in our tests, and r²SCAN overstated the largest splitting by 40% in the one metal that we set against photoemission (Yang et al., arXiv:2405.12575)."}, "notes": ["In the calculated order, spins are opposed in all of the V1–V1 pairs at 2.32 Å and in all of the V5–V5 pairs at 2.32 Å. An element's sites are numbered as they come in the structure. The real crystal's pattern can be another.", "The remaining notes are on the crystal's structure and ground state.", "r²SCAN can give a metal moments that are too large, or that the real one lacks, and can choose the wrong order."], "caution": "Some of these results are doubtful; see the notes after them.", "structure": {"cell": {"a": 4.736, "b": 4.727, "c": 9.497}, "sites": [["V", "2m", 0, 0.255, 0], ["V", "2n", 0, 0.2461, 0.5], ["V", "2s", 0.5, 0, 0.1164], ["V", "2s", 0.5, 0, 0.3685], ["V", "4x", 0.2555, 0.5, 0.2461], ["Ni", "1f", 0.5, 0.5, 0], ["Ga", "1h", 0.5, 0.5, 0.5], ["Ga", "2q", 0, 0, 0.2497]], "relaxed_in": "r²SCAN", "starting_structure": "a calculated one from the Alexandria database"}, "values": {"is_altermagnet": true, "largest_spin_moment_within_a_sphere_μB": 0.84, "wave_type": "d", "mean_splitting_in_the_top_1_eV_of_filled_states_eV": 0.021, "mean_splitting_in_the_bottom_1_eV_of_empty_states_eV": 0.021, "largest_spin_polarisation_of_a_current_percent": 11, "is_clearly_below_other_sorts_of_order": false, "best_other_order_less_best_altermagnet_meV_per_magnetic_atom": -4.5}, "ground_state": {"method": "r²SCAN", "program": "dft", "energy_above_hull_meV_per_atom": 34, "magnetic_order": "antiferromagnetic", "kind_of_order_is_decided_in_this_method": false}, "notes_on_the_results": {"notes": ["Those differ slightly, which adds to the error of any difference between the runs, and can by itself fail a check.", "It is an altermagnet, of d-wave type. No translation or inversion takes one spin's atoms to the other's, but a twofold rotation does. So the two spins' bands are split, with a sign that changes across two surfaces through Γ. Of the orders that were searched, the best that isn't an altermagnet lies within 4 meV per magnetic atom of it, which is too close to rank. That compares the best order of each sort on the structure and k-points of the search's rougher runs, and so leaves out what each gains by relaxing. An order that alternates from cell to cell is no altermagnet. For each of the 7 distinct ways to double the cell, the one that is most like this order was also run, with no atom moved from this order's own relaxed structure. The lowest of those, which alternates across the (100) planes, lies 4.5 meV per magnetic atom lower. The energy that is given for the best other order counts the lowest of the doubled cells too.", "The splittings leave out spin–orbit coupling, and are between each band and the same band of the other spin at its k-point. A mean splitting is over a mesh of 1,009 k-points that is skewed to keep off the planes where symmetry allows no splitting. The largest splitting found in the top 1 eV of the filled states is 0.13 eV, between −0.10 and +0.03 eV from the Fermi level, at a point near k = (0.45, 0.18, 0.25). Bands are paired in order of energy, which understates a splitting where they cross. By BoltzTraP2, at 300 K and with one relaxation time for both spins, a current is polarised by up to 11%, one way roughly along [2 0 1] and the other way roughly along [2 0 −1]. Here k is in the reciprocal axes of the conventional cell.", "The remaining notes are on the crystal's structure and ground state.", "The magnetic order is undecided, since the lowest states are too close to rank with confidence."]}, "run_times": {"this_property": ["r²SCAN single point with band energies, 2 runs (16 atoms, 448 k-points, bands at 252 k-points, spin-polarised): 2.0 min each on 16 vCPUs (AMD EPYC).", "BoltzTraP2, band interpolation and Boltzmann transport for one spin (16 atoms, 12 bands, 270 irreducible k-points): 3 s on 16 vCPUs (AMD EPYC).", "r²SCAN single point, 7 runs (spin-polarised): from 40 s (16 atoms, 192 k-points) to 5.6 min (32 atoms, 96 k-points) on 16 vCPUs (AMD EPYC), summing to 19 min.", "r²SCAN single point (32 atoms, 96 k-points, spin-polarised): 16 min on 32 vCPUs (AMD EPYC).", "Together these used 14 vCPU-hours."]}}